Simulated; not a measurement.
{"formula": "Sc4AuGa3", "space_group": "Pmm2", "property": "Bader charges", "method": {"name": "r²SCAN, with Bader's analysis of the density", "program": "our DFT code", "known_error": "In our tests on over 100 crystals, our DFT code's and VASP's mean charges of an element differed by 0.01 e in the median, and by about 0.3 e at most, in perchlorates, where our DFT code's match a calculation with all the electrons."}, "notes": ["Sites are numbered by element in the order of the structure's list, and are given only where an element's atoms differ by 0.05 e or more.", "A Bader charge is not an oxidation state: in a salt it's usually smaller, and in an alloy it also counts how the atoms share the space.", "Our own script averages the atoms' charges, and gives any maximum of the density on a bond between two like atoms of a non-metal or metalloid to those atoms.", "Electrons between the atoms, as in an electride, count as an atom's unless the density has a maximum there.", "The values leave out spin–orbit coupling."], "caution": "The crystal's structure or ground state is in some doubt; see the notes after the results.", "structure": {"cell": {"a": 3.624, "b": 4.158, "c": 10.488}, "sites": [["Sc", "1a", 0, 0, 0], ["Sc", "1b", 0, 0.5, 0.2957], ["Sc", "1c", 0.5, 0, 0.5052], ["Sc", "1d", 0.5, 0.5, 0.7921], ["Au", "1a", 0, 0, 0.7307], ["Ga", "1b", 0, 0.5, 0.5634], ["Ga", "1c", 0.5, 0, 0.2257], ["Ga", "1d", 0.5, 0.5, 0.0708]], "relaxed_in": "r²SCAN", "starting_structure": "a calculated one from the Alexandria database"}, "values": {"mean_charges_e": {"Sc": 1.52, "Au": -1.96, "Ga": -1.37}, "charges_of_unlike_sites_e": {"Sc1": 1.5, "Sc2": 1.46, "Sc3": 1.5, "Sc4": 1.61, "Ga1": -1.3, "Ga2": -1.41, "Ga3": -1.41}, "mean_basin_volumes_Å3": {"Sc": 12.4, "Au": 30.1, "Ga": 26.2}}, "ground_state": {"method": "r²SCAN", "program": "our DFT code", "energy_above_hull_meV_per_atom": 17, "magnetic_order": "ferromagnetic", "kind_of_order_is_decided_in_this_method": false}, "notes_on_the_results": {"notes": ["The remaining notes are on the crystal's structure and ground state.", "The magnetic order is undecided, since the lowest states are too close to rank with confidence. DFT often gives a metal weak moments that the real one lacks, so this one's may not be real."]}, "run_times": {"this_property": ["Our DFT code, r²SCAN single point with Bader charges (8 atoms, 560 k-points, spin-polarised): 55 s on 16 vCPUs (AMD EPYC)."]}}